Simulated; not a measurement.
{"formula": "PNF2", "space_group": "Cmc2_1", "property": "band gap", "method": {"name": "HSE06, without phonons or spin–orbit coupling, but for the values that name the coupling", "program": "dft", "known_error": "In our tests on 19 halides to which it gave over 6 eV, HSE06 was 2 eV narrower than the measured gap on average."}, "structure": {"cell": {"a": 8.373, "b": 5.143, "c": 4.907}, "sites": [["P", "4a", 0, 0.144, 0], ["N", "4a", 0, 0.0999, 0.3135], ["F", "8b", 0.1399, 0.3279, 0.9304]], "relaxed_in": "r²SCAN+rVV10", "starting_structure": "a calculated one from the Materials Project"}, "values": {"band_gap_eV": 7.66, "gap_type": "direct", "valence_top_at": "Γ", "conduction_bottom_at": "Γ", "least_direct_gap_eV": 7.66, "band_gap_with_spin_orbit_eV": 7.66}, "ground_state": {"method": "r²SCAN+rVV10", "program": "dft", "energy_above_hull_meV_per_atom": 0, "band_gap_eV": 6.54, "magnetic_order": "none"}, "notes_on_the_results": {"notes": ["Spin–orbit coupling doesn't change the gap in r²SCAN on this structure, and so is taken not to change HSE06's."]}, "run_times": {"this_property": ["HSE06 single point with band energies (8 atoms, 64 k-points, bands at 2 k-points): 14 s on 16 vCPUs (Intel Xeon).", "r²SCAN single point, 2 runs (8 atoms): 2 s (96 k-points) and 9 s (384 k-points) on 4 vCPUs.", "r²SCAN single point with band energies, 2 runs (8 atoms, 96 k-points): 5 s (bands at 12 k-points) and 7 s (bands at 113 k-points) on 4 vCPUs.", "r²SCAN+SOC single point with band energies (8 atoms, 96 k-points, with a search for the band edges): 15 s on 16 vCPUs (AMD EPYC).", "Together these used 9.3 vCPU-minutes.", "Of these, the runs added for a study of the band edges with spin–orbit coupling used 5.5 vCPU-minutes."]}}